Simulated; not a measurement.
{"formula": "NaBaFeH6", "space_group": "F-43m", "property": "orbital make-up of the electronic states", "method": {"name": "r²SCAN, with Löwdin's projections of the states", "program": "our DFT code", "known_error": "In our tests on 61 crystals, our DFT code and VASP agreed within 0.05 eV on a centre and 1 point on a share nine times in ten, but another choice of orbitals often changes a share by 10 to 60% of itself, and typically moves a centre by 0.1 eV, or by 0.3 for an early metal's d and 0.7 for a metal's p."}, "notes": ["Our DFT code projects the states on free atoms' orbitals, made orthogonal by Löwdin's method, and our own script averages over energy, so counts and shares are approximate.", "A shell's centre is the mean energy of the middle 80% of its filled states, over all its element's atoms, and its marks are the means around their 10% and 90% points. Its count includes its share of the bonds, so a formally empty shell has one too.", "Energies are from the valence-band top, and states are counted down to −12 eV, or −17 for Ba 5p. A shell may have gaps between its marks, so its centre is a mean and needn't be a level. Weight in a distant band can pull a mark far out, and the centre too.", "The shares of the highest filled and the lowest empty state are means over any states that are degenerate with them. Those within 0.3 eV can differ, since a flatter band nearby can outweigh that state.", "The rest of the states lies in shells that aren't named, such as most elements' outer s, or in no orbital, as between the atoms. Most metals' empty p shells aren't projected on, so their neighbours' counts and shares take in part of that weight.", "The empty d shell of Ba is projected on for the shares, and not for the counts.", "The d shell of Ba is wide enough to take in part of the neighbours' states, so its weight in the filled states can be too high.", "These states are calculated without spin–orbit coupling, which would split Ba 5p.", "The remaining notes are on the crystal's structure and ground state.", "r²SCAN can choose the wrong magnetic order, or give one to a crystal that really has none.", "r²SCAN puts the magnetic metals Cr, Fe and Co too low in energy beside many of their compounds, so this crystal's energy above the hull may be too high."], "caution": "The crystal's structure or ground state is in some doubt; see the notes after the results.", "structure": {"cell": {"a": 7.645}, "sites": [["Na", "4a", 0, 0, 0], ["Ba", "4b", 0.5, 0.5, 0.5], ["Fe", "4c", 0.25, 0.25, 0.25], ["H", "24g", 0.0414, 0.25, 0.25]], "relaxed_in": "r²SCAN", "starting_structure": "a calculated one, made by putting other elements into a structure from the Materials Project or the Crystallography Open Database and relaxing it with the learned potential PET-OMat"}, "values": {"filled_shells": {"Ba 5p": {"electrons_per_atom": 6.0, "centre_eV": -12.34, "lower_mark_eV": -12.5, "upper_mark_eV": -11.2}, "Fe 3d": {"electrons_per_atom": 6.9, "centre_eV": -1.5, "lower_mark_eV": -3.7, "upper_mark_eV": 0.0}, "H 1s": {"electrons_per_atom": 1.4, "centre_eV": -3.03, "lower_mark_eV": -5.2, "upper_mark_eV": -2.2}}, "shares_within_0.3_eV_of_the_valence_band_top_percent": {"Fe 3d": 94, "Ba 5d": 3, "H 1s": 1, "the rest": 3}, "shares_within_0.3_eV_of_the_conduction_band_bottom_percent": {"Fe 3d": 85, "Ba 5d": 7, "H 1s": 2, "the rest": 6}, "shares_of_the_highest_filled_state_percent": {"Fe 3d": 96, "the rest": 3}, "shares_of_the_lowest_empty_state_percent": {"Fe 3d": 77, "Ba 5d": 10, "H 1s": 3, "the rest": 11}, "other_spins_edge_below_the_valence_band_top_eV": 0.69, "other_spins_edge_above_the_conduction_band_bottom_eV": 0.67, "top_and_bottom_have_opposite_spins": false}, "ground_state": {"method": "r²SCAN", "program": "our DFT code", "energy_above_hull_meV_per_atom": 31, "magnetic_order": "ferromagnetic", "kind_of_order_is_decided_in_this_method": false}, "notes_on_the_results": {"notes": ["The highest energy at which Ba 5p holds most of the states is −12.21 eV, and the next band begins 5.50 eV above that.", "The remaining notes are on the crystal's structure and ground state.", "The magnetic order is undecided, since the lowest states are too close to rank with confidence.", "The gap depends on the order: in r²SCAN and on the same k-points, another state, with opposed spins and no net moment, has a gap that is 0.17 eV wider.", "A distortion to a lower symmetry strains the crystal by up to 1.8% and shifts atoms by up to 0.03 Å, which is averaged out in the structure that is given.", "Without a U, the gap in r²SCAN of a compound with moments on an open d shell can be several times too narrow."]}, "run_times": {"this_property": ["Our DFT code, r²SCAN single point with density of states, 2 runs (18 atoms, 144 k-points, 847-point k-mesh for the density of states, spin-polarised): 33 to 58 s each on 16 vCPUs (Intel Xeon).", "Of these, the runs added for the analysis of the shells (methods run: r²SCAN) used 8.8 vCPU-minutes.", "Of these, the runs added for the analysis of the band edges (methods run: r²SCAN) used 15 vCPU-minutes.", "A calculation may also rest on runs that weren't added for it."]}}